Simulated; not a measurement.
{"formula": "V2O5", "space_group": "Pnma", "property": "point defect", "of": {"defect": "O vacancy", "site": ["O", "4c", 0.2882, 0.25, 0.8826]}, "method": {"name": "DD-RSH-CAM supercell at one k-point, with the atoms held where r²SCAN+rVV10 left them after a search in PBEsol, and corrected for its size", "program": "Our DFT code for the hybrid's energies, with VASP 6.6.1 for the search and the defect's orbitals, our DFT code for the band gap and the permittivities, and pydefect 0.10.1 for the correction", "known_error": "Seven anion vacancies' levels were 0.2 eV from measured ones on average. Those checks against measurement, and any on this hybrid's levels in the notes, took its energies from VASP, and weren't repeated with our DFT code's, which are used here."}, "notes": ["The remaining notes are on the crystal's structure and ground state.", "In our tests on thirteen oxides of pentavalent V, the gap in r²SCAN was from 13% narrower than the measured one to 30% wider, and more often wider."], "caution": "Some of these results are doubtful; see the notes after them.", "structure": {"cell": {"a": 9.897, "b": 3.555, "c": 9.849}, "sites": [["V", "4c", 0.0703, 0.25, 0.1064], ["V", "4c", 0.374, 0.25, 0.0168], ["O", "4c", 0.0711, 0.25, 0.5372], ["O", "4c", 0.2441, 0.25, 0.1437], ["O", "4c", 0.2882, 0.25, 0.8826], ["O", "4c", 0.4359, 0.25, 0.544], ["O", "4c", 0.4955, 0.25, 0.2523]], "relaxed_in": "r²SCAN+rVV10", "starting_structure": "a calculated one from the Materials Project"}, "values": {"host_band_gap_eV": 4.93, "stable_charges": [2, 1, 0], "further_charges_may_be_stable": true, "transition_levels": [{"charges": "+2/+1", "above_valence_band_eV": 2.67, "below_conduction_band_eV": 2.26}, {"charges": "+1/0", "above_valence_band_eV": null, "below_conduction_band_eV": null}]}, "ground_state": {"method": "r²SCAN+rVV10", "program": "our DFT code", "energy_above_hull_meV_per_atom": 26, "magnetic_order": "none"}, "notes_on_the_results": {"notes": ["Charges from +2 to 0 were calculated, in a supercell of 84 atoms whose images lie 9.8 Å apart. There, at one mean-value k-point, away from Γ, VASP relaxed six defect structures with PBEsol, and then, with r²SCAN+rVV10, the best at each charge that the defect held. A relaxation stops, often at its first step in the second functional, once it is predicted to gain under 4 meV more in the first or 8 meV in the second, and that gain is counted. One that runs out of steps may have up to 50 meV left. The size correction (after Kumagai and Oba) uses a static permittivity of 7 to 21 by axis. Of three sites it is on the one that is lowest at a charge of +2, by 0.03 and 0.03 eV in PBEsol. Its other charges were started only there, and on another site its levels may differ. Of the five sites that O has, only three were calculated.", "VASP then ran DD-RSH-CAM on two of the defect's structures and on the perfect cell, with the atoms held. Those are the states that were stable in r²SCAN or might become so, and the hybrid hasn't tested any other charge. The valence-band top is the perfect cell's highest level, moved by r²SCAN's step from its k-point to the true top, and the gap of 4.9 eV is DD-RSH-CAM's by our DFT code. DD-RSH-CAM's share of exact exchange falls from 100% at short range to 21% at long range, which is the inverse of the crystal's electronic permittivity, and is half way between at 0.4 Å. Where a band edge is made of d levels whose shell isn't full, DD-RSH-CAM's gap can be far too wide: by 1 to 3 eV in the monoxides from MnO to NiO (Liu et al., 2020, J. Phys.: Condens. Matter 32, 015502). In our tests it is 0.7 eV too wide in TiO₂, whose shell is empty, and in LiCoO₂, whose cobalt has no moment, it is 6.5 eV where HSE06 gives 4.2. Our DFT code then ran each of VASP's DD-RSH-CAM supercells again, with its own PAW files, starting from VASP's spins, and sought no other spin. The hybrid's energies and forces, the potentials for its size corrections and the perfect cell's levels are all our DFT code's. VASP's runs give only the shapes and heights of the defect's orbitals, which decide whether a state counts, and the atoms' shares of the spin.", "As the Fermi level rises through the gap, the defect's charge goes from +2 to +1, then 0. (+2/+1) lies 2.67 eV above the valence-band top and 2.26 eV below the conduction-band bottom. (+1/0) isn't settled: at a charge of 0, a further electron may well be held like the one before it, but this method can't show by how much. It isn't known whether the defect can turn negative.", "Counting from the valence-band top, the study from r²SCAN+rVV10's energies, in HSE06's gap of 3.6 eV, has (+2/+1) at 2.68 eV; (+1/0) not settled. That puts (+2/+1) 0.88 eV below HSE06's conduction-band bottom. That study's energy at a charge of +1 isn't plain r²SCAN's, whose self-interaction tends to spread a carrier. The trapped electron's energy is taken from its orbital, as calculated in the same structure without that carrier.", "At a charge of +2, its nearest V (at first 1.57 Å away) moves about 0.8 Å outwards. At a charge of +1, with one unpaired electron and 83% of the atoms' spin on two V and one O, its nearest V (at first 1.57 Å away) moves about 0.8 Å outwards.", "At a charge of +1, DD-RSH-CAM leaves a force of 3.8 eV/Å, net of any in the perfect cell, on an atom, so that state might gain up to some tenths of an eV by relaxing. With self-interaction taken out, the study in r²SCAN traps an electron 0.88 eV from the conduction-band bottom, at a charge of +1. Methods can differ by half an eV or more on such a carrier, even on one structure.", "The remaining notes are on the crystal's structure and ground state.", "The crystal lies 26 meV per atom above another structure of this formula, one from our own calculations in space group P4/n."]}, "run_times": {"this_property": ["Our DFT code, r²SCAN DFPT permittivity and Born charges with their ground state (28 atoms, 40 k-points, further k-points of its own for the field's response): 21 s on 16 vCPUs (AMD EPYC).", "Our DFT code, RPA@r²SCAN dielectric matrix at one q-point with its ground state (28 atoms, 3 k-points, 1,446 empty bands, 150 eV screening cutoff): 57 s on 16 vCPUs (AMD EPYC).", "Our DFT code, DD-RSH-CAM single point (28 atoms, 32 k-points): 3.2 min on 16 vCPUs (AMD EPYC).", "Our DFT code, DD-RSH-CAM's screened stand-in single point with band energies (28 atoms, 32 k-points, bands at 2 k-points): 4.1 min on 16 vCPUs (AMD EPYC).", "Our DFT code, r²SCAN single point (28 atoms, 32 k-points): 16 s on 4 vCPUs (AMD EPYC).", "Our DFT code, r²SCAN single point (28 atoms, 108 k-points): 9 s on 16 vCPUs (AMD EPYC).", "Our DFT code, r²SCAN single point with band energies, 3 runs (28 atoms, 32 k-points): from 8 s (bands at 30 k-points) to 13 s (bands at 67 k-points) on 16 vCPUs (AMD EPYC), summing to 29 s.", "Our DFT code, r²SCAN single point with band energies (28 atoms, 72 k-points, bands at 4 k-points): 19 s on 4 vCPUs (AMD EPYC).", "Our DFT code, HSE06 single point with band energies (28 atoms, 32 k-points, bands at 2 k-points): 3.0 min on 16 vCPUs (AMD EPYC).", "Our DFT code, r²SCAN DFPT Γ-point phonons, permittivity and Born charges with their ground state (28 atoms, 40 k-points, further k-points of its own for the field's response): 83 s on 16 vCPUs (AMD EPYC).", "pydefect, finite-size charge corrections, 13 runs: 2 to 5 s each on 4 vCPUs, summing to 36 s.", "Our DFT code, DD-RSH-CAM single point of a supercell, 3 runs (1 k-point): from 5.2 min (84 atoms) to 37 min (83 atoms, spin-polarised) on 4 vCPUs (Intel Xeon), summing to 51 min.", "Its runs, timed or not, include those on the perfect crystal, and the semilocal search for the defect's structures."]}}